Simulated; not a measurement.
{"material": "amorphous Zn₀.₉Mg₀.₁O₁ on GaN", "family": "amorphous insulators on GaN and silicon carbide", "design": {"channel": "GaN", "host": "Zn", "guest": "Mg", "share": 0.1, "nitrogen": 0}, "what": "one periodic stack of amorphous Zn₀.₉Mg₀.₁O₁ and GaN(0001), with two interfaces", "formula": "Ga120Mg7Zn66H18N120O82", "method": "Quenched from the melt with the learned potential PET-MAD, and partly relaxed in r²SCAN with the channel's inner planes held. The barriers use this stack's line-up, HSE06 edges for the channel, and dielectric-dependent PBE0 edges for the vibrating glass. The channel is two mirrored halves, whose backs are capped with hydrogen and face each other across a gap.", "check_against_measurements": {"summary": "Barriers for holes were compared with 18 photoemission values from three groups, mostly of simple oxides on GaN. A change of insulator within one group's values was 0.63 eV off, against 1.03 eV for predicting no change, but among the metal oxides alone it was hardly better than predicting no change. Barriers for electrons failed the same check (1.6 eV off, no better than no change), and oxynitrides, the interface's own dipole and the other properties are unchecked.", "properties": {"barrier for holes": {"bar": "missed, with an error in a change of 0.63 eV, where 0.5 was allowed and predicting no change gives 1.03", "least_change_taken_as_resolved": "0.65 eV"}}, "failed": {"barrier for electrons": "an error in a change of 1.63 eV, against a bar of 0.50 and 1.60 for predicting no change"}}, "known_limit": "Against 12 measured cases on GaN and SiC, ten of this method's conduction edges were within about 0.8 eV, as often high as low. MgO's was about 3 eV too low, and that of an oxide of Al and Ti 1.5 eV too high. So a change in the barrier for electrons between insulators was no better than predicting none.", "caveats": ["By our own rule, a cell is partly crystallised if its cations' strongest Bragg peak is over half a perfect crystal's. Glassy ones have 0.15 to 0.4 of it, and some lie between.", "The hybrid's gaps of these glasses can miss those of real films by about 2 eV either way. Silica's is 9.9 eV against a measured 8.9 (Afanas'ev and Stesmans, 2000), and MgO's barriers on GaN are 2.3 eV for holes and 0.1 for electrons, against a measured 1.2 and 2.8 (Supardan and colleagues, 2019)."], "against_photoemission": "This very pair wasn't compared. In the check's ZnO on GaN, the barrier for holes is 0.71 eV below one group's measured value. This design may miss by another amount.", "quench_ps": 13.8, "partly_crystallised": false, "strongest_bragg_peak_of_the_cations": 0.224, "barriers_ev": {"electrons": -1.032, "holes": 0.941}, "r2scan_gap_at_one_k_point_ev": 1.657, "largest_force_left_ev_angstrom": 0.04, "structure_from_learned_potential": {"lattice_angstrom": [[9.567, 5.524, 0.0], [-9.567, 5.524, 0.0], [0.0, 0.0, 51.496]], "sites_fractional": [["Ga", 0.9992, 0.4989, 0.544], ["Ga", 0.1662, 0.8352, 0.5433], ["Ga", 0.0071, 0.0069, 0.5441], ["Ga", 0.1727, 0.338, 0.5472], ["Ga", 0.3358, 0.6701, 0.5459], ["Ga", 0.3372, 0.1677, 0.545], ["Ga", 0.5018, 0.501, 0.5465], ["Ga", 0.6708, 0.8342, 0.5461], ["Ga", 0.5016, 0.0027, 0.5439], ["Ga", 0.6743, 0.3381, 0.5456], ["Ga", 0.8335, 0.6693, 0.5432], ["Ga", 0.8347, 0.1638, 0.5453], ["N", 0.1676, 0.6676, 0.5324], ["N", 0.3341, 0.0012, 0.5318], ["N", 0.1736, 0.1732, 0.5325], ["N", 0.3369, 0.5035, 0.5332], ["N", 0.5038, 0.835, 0.533], ["N", 0.5046, 0.3353, 0.5334], ["N", 0.6646, 0.667, 0.5324], ["N", 0.8362, 0.9999, 0.5325], ["N", 0.6712, 0.17, 0.5326], ["N", 0.8357, 0.5032, 0.5315], ["N", 0.0014, 0.8374, 0.5316], ["N", 0.0026, 0.3316, 0.5333], ["Ga", 0.1671, 0.6666, 0.4945], ["Ga", 0.3335, 0.0005, 0.4942], ["Ga", 0.1679, 0.1682, 0.4947], ["Ga", 0.3338, 0.5002, 0.4952], ["Ga", 0.5005, 0.833, 0.4949], ["Ga", 0.5009, 0.334, 0.4951], ["Ga", 0.6655, 0.6665, 0.4947], ["Ga", 0.8333, 0.9997, 0.4946], ["Ga", 0.6677, 0.1676, 0.4947], ["Ga", 0.8334, 0.5001, 0.4941], ["Ga", 0.0001, 0.834, 0.494], ["Ga", 0.0008, 0.3326, 0.495], ["N", 0.0, 0.5, 0.482], ["N", 0.1667, 0.8333, 0.482], ["N", 0.0, 0.0, 0.482], ["N", 0.1667, 0.3333, 0.482], ["N", 0.3333, 0.6667, 0.482], ["N", 0.3333, 0.1667, 0.482], ["N", 0.5, 0.5, 0.482], ["N", 0.6667, 0.8333, 0.482], ["N", 0.5, 0.0, 0.482], ["N", 0.6667, 0.3333, 0.482], ["N", 0.8333, 0.6667, 0.482], ["N", 0.8333, 0.1667, 0.482], ["Ga", 0.0, 0.5, 0.444], ["Ga", 0.1667, 0.8333, 0.444], ["Ga", 0.0, 0.0, 0.444], ["Ga", 0.1667, 0.3333, 0.444], ["Ga", 0.3333, 0.6667, 0.444], ["Ga", 0.3333, 0.1667, 0.444], ["Ga", 0.5, 0.5, 0.444], ["Ga", 0.6667, 0.8333, 0.444], ["Ga", 0.5, 0.0, 0.444], ["Ga", 0.6667, 0.3333, 0.444], ["Ga", 0.8333, 0.6667, 0.444], ["Ga", 0.8333, 0.1667, 0.444], ["N", 0.1667, 0.6667, 0.4315], ["N", 0.3333, 1.0, 0.4315], ["N", 0.1667, 0.1667, 0.4315], ["N", 0.3333, 0.5, 0.4315], ["N", 0.5, 0.8333, 0.4315], ["N", 0.5, 0.3333, 0.4315], ["N", 0.6667, 0.6667, 0.4315], ["N", 0.8333, 1.0, 0.4315], ["N", 0.6667, 0.1667, 0.4315], ["N", 0.8333, 0.5, 0.4315], ["N", 0.0, 0.8333, 0.4315], ["N", 1.0, 0.3333, 0.4315], ["Ga", 0.1667, 0.6667, 0.3935], ["Ga", 0.3333, 1.0, 0.3935], ["Ga", 0.1667, 0.1667, 0.3935], ["Ga", 0.3333, 0.5, 0.3935], ["Ga", 0.5, 0.8333, 0.3935], ["Ga", 0.5, 0.3333, 0.3935], ["Ga", 0.6667, 0.6667, 0.3935], ["Ga", 0.8333, 1.0, 0.3935], ["Ga", 0.6667, 0.1667, 0.3935], ["Ga", 0.8333, 0.5, 0.3935], ["Ga", 0.0, 0.8333, 0.3935], ["Ga", 1.0, 0.3333, 0.3935], ["N", 0.0, 0.5, 0.3811], ["N", 0.1667, 0.8333, 0.3811], ["N", 0.0, 0.0, 0.3811], ["N", 0.1667, 0.3333, 0.3811], ["N", 0.3333, 0.6667, 0.3811], ["N", 0.3333, 0.1667, 0.3811], ["N", 0.5, 0.5, 0.3811], ["N", 0.6667, 0.8333, 0.3811], ["N", 0.5, 0.0, 0.3811], ["N", 0.6667, 0.3333, 0.3811], ["N", 0.8333, 0.6667, 0.3811], ["N", 0.8333, 0.1667, 0.3811], ["Ga", 0.0, 0.5, 0.3431], ["Ga", 0.1667, 0.8333, 0.3431], ["Ga", 0.0, 0.0, 0.3431], ["Ga", 0.1667, 0.3333, 0.3431], ["Ga", 0.3333, 0.6667, 0.3431], ["Ga", 0.3333, 0.1667, 0.3431], ["Ga", 0.5, 0.5, 0.3431], ["Ga", 0.6667, 0.8333, 0.3431], ["Ga", 0.5, 0.0, 0.3431], ["Ga", 0.6667, 0.3333, 0.3431], ["Ga", 0.8333, 0.6667, 0.3431], ["Ga", 0.8333, 0.1667, 0.3431], ["N", 0.1667, 0.6667, 0.3307], ["N", 0.3333, 1.0, 0.3307], ["N", 0.1667, 0.1667, 0.3307], ["N", 0.3333, 0.5, 0.3307], ["N", 0.5, 0.8333, 0.3307], ["N", 0.5, 0.3333, 0.3307], ["N", 0.6667, 0.6667, 0.3307], ["N", 0.8333, 1.0, 0.3307], ["N", 0.6667, 0.1667, 0.3307], ["N", 0.8333, 0.5, 0.3307], ["N", 0.0, 0.8333, 0.3307], ["N", 1.0, 0.3333, 0.3307], ["H", 0.3333, 1.0, 0.3109], ["H", 0.1667, 0.1667, 0.3109], ["H", 0.3333, 0.5, 0.3109], ["H", 0.5, 0.8333, 0.3109], ["H", 0.6667, 0.6667, 0.3109], ["H", 0.6667, 0.1667, 0.3109], ["H", 0.8333, 0.5, 0.3109], ["H", 0.0, 0.8333, 0.3109], ["H", 1.0, 0.3333, 0.3109], ["Ga", 0.9967, 0.4982, 0.9992], ["Ga", 0.1685, 0.8329, 0.0001], ["Ga", 0.0003, 0.9988, 0.9994], ["Ga", 0.166, 0.3292, 0.0009], ["Ga", 0.3333, 0.6667, 0.0003], ["Ga", 0.3384, 0.1663, 0.9991], ["Ga", 0.5003, 0.5015, 0.9984], ["Ga", 0.6662, 0.836, 0.0014], ["Ga", 0.4997, 0.9992, 0.9998], ["Ga", 0.6657, 0.3367, 0.0008], ["Ga", 0.8352, 0.6692, 0.0006], ["Ga", 0.8323, 0.1655, 0.9998], ["N", 0.1645, 0.6631, 0.0122], ["N", 0.3346, 0.9997, 0.0126], ["N", 0.1689, 0.1638, 0.0119], ["N", 0.3326, 0.499, 0.0121], ["N", 0.4974, 0.8327, 0.0129], ["N", 0.4991, 0.3356, 0.0125], ["N", 0.667, 0.6679, 0.0125], ["N", 0.8361, 0.0022, 0.0127], ["N", 0.6665, 0.1676, 0.0121], ["N", 0.8344, 0.5017, 0.0125], ["N", 0.0024, 0.835, 0.0125], ["N", 0.9991, 0.3322, 0.0123], ["Ga", 0.1662, 0.6659, 0.0502], ["Ga", 0.3337, 0.0002, 0.0502], ["Ga", 0.1672, 0.1659, 0.05], ["Ga", 0.3339, 0.5, 0.0501], ["Ga", 0.4994, 0.8334, 0.0506], ["Ga", 0.4995, 0.3338, 0.0502], ["Ga", 0.6664, 0.6663, 0.0502], ["Ga", 0.8343, 0.0007, 0.0504], ["Ga", 0.6667, 0.1666, 0.0502], ["Ga", 0.8339, 0.5004, 0.0504], ["Ga", 0.0006, 0.8339, 0.0503], ["Ga", 0.9998, 0.3333, 0.0502], ["N", 0.0, 0.5, 0.0629], ["N", 0.1667, 0.8333, 0.0629], ["N", 0.0, 0.0, 0.0629], ["N", 0.1667, 0.3333, 0.0629], ["N", 0.3333, 0.6667, 0.0629], ["N", 0.3333, 0.1667, 0.0629], ["N", 0.5, 0.5, 0.0629], ["N", 0.6667, 0.8333, 0.0629], ["N", 0.5, 0.0, 0.0629], ["N", 0.6667, 0.3333, 0.0629], ["N", 0.8333, 0.6667, 0.0629], ["N", 0.8333, 0.1667, 0.0629], ["Ga", 0.0, 0.5, 0.1009], ["Ga", 0.1667, 0.8333, 0.1009], ["Ga", 0.0, 0.0, 0.1009], ["Ga", 0.1667, 0.3333, 0.1009], ["Ga", 0.3333, 0.6667, 0.1009], ["Ga", 0.3333, 0.1667, 0.1009], ["Ga", 0.5, 0.5, 0.1009], ["Ga", 0.6667, 0.8333, 0.1009], ["Ga", 0.5, 0.0, 0.1009], ["Ga", 0.6667, 0.3333, 0.1009], ["Ga", 0.8333, 0.6667, 0.1009], ["Ga", 0.8333, 0.1667, 0.1009], ["N", 0.1667, 0.6667, 0.1133], ["N", 0.3333, 1.0, 0.1133], ["N", 0.1667, 0.1667, 0.1133], ["N", 0.3333, 0.5, 0.1133], ["N", 0.5, 0.8333, 0.1133], ["N", 0.5, 0.3333, 0.1133], ["N", 0.6667, 0.6667, 0.1133], ["N", 0.8333, 1.0, 0.1133], ["N", 0.6667, 0.1667, 0.1133], ["N", 0.8333, 0.5, 0.1133], ["N", 0.0, 0.8333, 0.1133], ["N", 1.0, 0.3333, 0.1133], ["Ga", 0.1667, 0.6667, 0.1513], ["Ga", 0.3333, 1.0, 0.1513], ["Ga", 0.1667, 0.1667, 0.1513], ["Ga", 0.3333, 0.5, 0.1513], ["Ga", 0.5, 0.8333, 0.1513], ["Ga", 0.5, 0.3333, 0.1513], ["Ga", 0.6667, 0.6667, 0.1513], ["Ga", 0.8333, 1.0, 0.1513], ["Ga", 0.6667, 0.1667, 0.1513], ["Ga", 0.8333, 0.5, 0.1513], ["Ga", 0.0, 0.8333, 0.1513], ["Ga", 1.0, 0.3333, 0.1513], ["N", 0.0, 0.5, 0.1637], ["N", 0.1667, 0.8333, 0.1637], ["N", 0.0, 0.0, 0.1637], ["N", 0.1667, 0.3333, 0.1637], ["N", 0.3333, 0.6667, 0.1637], ["N", 0.3333, 0.1667, 0.1637], ["N", 0.5, 0.5, 0.1637], ["N", 0.6667, 0.8333, 0.1637], ["N", 0.5, 0.0, 0.1637], ["N", 0.6667, 0.3333, 0.1637], ["N", 0.8333, 0.6667, 0.1637], ["N", 0.8333, 0.1667, 0.1637], ["Ga", 0.0, 0.5, 0.2017], ["Ga", 0.1667, 0.8333, 0.2017], ["Ga", 0.0, 0.0, 0.2017], ["Ga", 0.1667, 0.3333, 0.2017], ["Ga", 0.3333, 0.6667, 0.2017], ["Ga", 0.3333, 0.1667, 0.2017], ["Ga", 0.5, 0.5, 0.2017], ["Ga", 0.6667, 0.8333, 0.2017], ["Ga", 0.5, 0.0, 0.2017], ["Ga", 0.6667, 0.3333, 0.2017], ["Ga", 0.8333, 0.6667, 0.2017], ["Ga", 0.8333, 0.1667, 0.2017], ["N", 0.1667, 0.6667, 0.2142], ["N", 0.3333, 1.0, 0.2142], ["N", 0.1667, 0.1667, 0.2142], ["N", 0.3333, 0.5, 0.2142], ["N", 0.5, 0.8333, 0.2142], ["N", 0.5, 0.3333, 0.2142], ["N", 0.6667, 0.6667, 0.2142], ["N", 0.8333, 1.0, 0.2142], ["N", 0.6667, 0.1667, 0.2142], ["N", 0.8333, 0.5, 0.2142], ["N", 0.0, 0.8333, 0.2142], ["N", 1.0, 0.3333, 0.2142], ["H", 0.3333, 1.0, 0.234], ["H", 0.1667, 0.1667, 0.234], ["H", 0.3333, 0.5, 0.234], ["H", 0.5, 0.8333, 0.234], ["H", 0.6667, 0.6667, 0.234], ["H", 0.6667, 0.1667, 0.234], ["H", 0.8333, 0.5, 0.234], ["H", 0.0, 0.8333, 0.234], ["H", 1.0, 0.3333, 0.234], ["Zn", 0.2847, 0.315, 0.7071], ["Zn", 0.1971, 0.1878, 0.5981], ["O", 0.7266, 0.7379, 0.8694], ["O", 0.7027, 0.485, 0.8245], ["O", 0.321, 0.717, 0.8264], ["O", 0.0519, 0.614, 0.8075], ["Zn", 0.7889, 0.6647, 0.8961], ["O", 0.5187, 0.2659, 0.7784], ["O", 0.9099, 0.1991, 0.7358], ["Mg", 0.7248, 0.684, 0.8341], ["O", 0.0259, 0.6576, 0.8664], ["O", 0.1566, 0.3163, 0.9644], ["O", 0.1736, 0.6275, 0.7249], ["O", 0.1762, 0.8252, 0.9647], ["Zn", 0.6278, 0.9738, 0.5951], ["O", 0.4929, 0.6612, 0.6251], ["Zn", 0.2291, 0.5438, 0.7497], ["Zn", 0.8446, 0.3125, 0.5959], ["O", 0.853, 0.7568, 0.8019], ["O", 0.7514, 0.1132, 0.6845], ["Zn", 0.8146, 0.7349, 0.652], ["Zn", 0.8727, 0.597, 0.7979], ["O", 0.7579, 0.5022, 0.915], ["Zn", 0.5226, 0.3035, 0.7417], ["O", 0.999, 0.9999, 0.9627], ["O", 0.6652, 0.858, 0.9662], ["O", 0.2188, 0.4724, 0.6389], ["O", 0.4335, 0.7557, 0.674], ["Zn", 0.4963, 0.0805, 0.6404], ["Zn", 0.7146, 0.1325, 0.7355], ["Zn", 0.1656, 0.4894, 0.9559], ["O", 0.6855, 0.8453, 0.5824], ["O", 0.4314, 0.4776, 0.7867], ["Zn", 0.9377, 0.1415, 0.7017], ["Zn", 0.8052, 0.1091, 0.7948], ["O", 0.3268, 0.8971, 0.6307], ["Zn", 0.9616, 0.9937, 0.9054], ["Zn", 0.1443, 0.6632, 0.8417], ["O", 0.3507, 0.1683, 0.9632], ["O", 0.3471, 0.1628, 0.5817], ["Zn", 0.4133, 0.5612, 0.6571], ["Zn", 0.244, 0.3229, 0.7719], ["Zn", 0.3905, 0.0389, 0.7077], ["Zn", 0.7173, 0.4067, 0.6424], ["O", 0.3573, 0.7286, 0.7715], ["O", 0.8924, 0.8683, 0.6225], ["Zn", 0.5801, 0.9307, 0.6875], ["O", 0.329, 0.661, 0.9634], ["O", 0.6823, 0.7091, 0.9239], ["O", 0.0348, 0.6472, 0.6215], ["Zn", 0.8817, 0.0203, 0.6018], ["O", 0.4288, 0.4191, 0.677], ["Zn", 0.5114, 0.8122, 0.8388], ["O", 0.9208, 0.9577, 0.7198], ["Zn", 0.7544, 0.3487, 0.836], ["Zn", 0.721, 0.1012, 0.8857], ["Zn", 0.6719, 0.5255, 0.9464], ["O", 0.687, 0.2906, 0.7279], ["Zn", 0.2307, 0.0474, 0.7478], ["O", 0.48, 0.138, 0.6763], ["Zn", 0.4479, 0.8047, 0.6343], ["Zn", 0.2655, 0.683, 0.6933], ["O", 0.277, 0.8682, 0.911], ["O", 0.3197, 0.666, 0.5817], ["O", 0.732, 0.5754, 0.6278], ["Zn", 0.9634, 0.0784, 0.7516], ["Zn", 0.8012, 0.1493, 0.647], ["O", 0.8196, 0.1418, 0.5819], ["O", 0.6175, 0.0028, 0.6329], ["Mg", 0.0174, 0.8696, 0.7034], ["O", 0.1471, 0.8648, 0.7717], ["Zn", 0.1145, 0.7486, 0.7392], ["Zn", 0.941, 0.5851, 0.6881], ["O", 0.2002, 0.9193, 0.718], ["O", 0.5106, 0.5202, 0.9631], ["O", 0.7311, 0.2561, 0.8678], ["Zn", 0.1411, 0.7939, 0.6474], ["Zn", 0.2212, 0.7574, 0.7901], ["Zn", 0.331, 0.9842, 0.5955], ["O", 0.0249, 0.8527, 0.6661], ["Zn", 0.8132, 0.3301, 0.9486], ["Zn", 0.5506, 0.4157, 0.8001], ["Zn", 0.8101, 0.8343, 0.9504], ["O", 0.1411, 0.1206, 0.7696], ["Zn", 0.0395, 0.0108, 0.6459], ["Zn", 0.6878, 0.2613, 0.7788], ["Zn", 0.3365, 0.5185, 0.6005], ["Zn", 0.6731, 0.2479, 0.6909], ["O", 0.4954, 0.007, 0.5793], ["O", 0.6254, 0.7648, 0.7501], ["Mg", 0.6481, 0.8146, 0.8958], ["Zn", 0.3761, 0.6122, 0.7999], ["O", 0.3135, 0.4338, 0.7373], ["Zn", 0.3364, 0.8343, 0.946], ["Zn", 0.6182, 0.5165, 0.6925], ["Zn", 0.0551, 0.4973, 0.6402], ["Mg", 0.3957, 0.2486, 0.6574], ["O", 0.5237, 0.9723, 0.7212], ["Zn", 0.8536, 0.5548, 0.5996], ["O", 0.2236, 0.1694, 0.6357], ["O", 0.6649, 0.3493, 0.965], ["O", 0.0915, 0.1706, 0.9181], ["Zn", 0.5171, 0.8777, 0.7547], ["Zn", 0.52, 0.3319, 0.5958], ["Zn", 0.1341, 0.2825, 0.65], ["O", 0.646, 0.0625, 0.7719], ["Zn", 0.5137, 0.1719, 0.9489], ["O", 0.7921, 0.011, 0.9079], ["Zn", 0.6562, 0.6708, 0.6021], ["O", 0.8439, 0.6837, 0.9647], ["Zn", 0.9698, 0.1672, 0.9446], ["O", 0.8557, 0.3427, 0.6342], ["O", 0.5049, 0.4949, 0.5831], ["Zn", 0.7108, 0.8028, 0.7853], ["O", 0.1948, 0.3446, 0.5829], ["O", 0.6973, 0.358, 0.5817], ["O", 0.1634, 0.4395, 0.7826], ["O", 0.9549, 0.1314, 0.6355], ["O", 0.0319, 0.0258, 0.58], ["O", 0.8453, 0.4614, 0.7711], ["O", 0.9805, 0.8309, 0.9108], ["O", 0.1172, 0.2238, 0.6862], ["O", 0.3556, 0.1944, 0.7231], ["Zn", 0.5145, 0.685, 0.9466], ["Mg", 0.6541, 0.0011, 0.942], ["Zn", 0.7381, 0.7912, 0.719], ["O", 0.5054, 0.8245, 0.922], ["O", 0.9329, 0.673, 0.7199], ["O", 0.6238, 0.5062, 0.7313], ["O", 0.8733, 0.993, 0.7856], ["Zn", 0.0238, 0.7994, 0.946], ["O", 0.8296, 0.6857, 0.5785], ["Mg", 0.2003, 0.1752, 0.9477], ["O", 0.9906, 0.4768, 0.9626], ["O", 0.5882, 0.7339, 0.8158], ["O", 0.5679, 0.9126, 0.87], ["Zn", 0.9948, 0.8412, 0.5945], ["Zn", 0.1094, 0.7819, 0.8925], ["O", 0.7495, 0.4463, 0.6802], ["Zn", 0.1558, 0.662, 0.5932], ["O", 0.663, 0.1863, 0.9225], ["O", 0.8212, 0.1622, 0.9631], ["Zn", 0.9915, 0.4311, 0.7896], ["Zn", 0.4236, 0.8762, 0.8933], ["O", 0.5302, 0.2665, 0.6304], ["Zn", 0.7194, 0.3464, 0.8971], ["Zn", 0.5035, 0.5575, 0.7501], ["Mg", 0.7973, 0.496, 0.7366], ["O", 0.8237, 0.2756, 0.8087], ["O", 0.7152, 0.7159, 0.6848], ["O", 0.4986, 0.9991, 0.9638], ["O", 0.1574, 0.8367, 0.5797], ["O", 0.9844, 0.4925, 0.5797], ["Zn", 0.0164, 0.9221, 0.7873], ["O", 0.106, 0.6291, 0.6707]]}, "structure_after_r2scan": {"lattice_angstrom": [[9.567, 5.524, 0.0], [-9.567, 5.524, 0.0], [0.0, 0.0, 51.496]], "sites_fractional": [["Ga", 0.9967, 0.4967, 0.5439], ["Ga", 0.1633, 0.8334, 0.5433], ["Ga", 0.0045, 0.0055, 0.5441], ["Ga", 0.1706, 0.3366, 0.547], ["Ga", 0.333, 0.6687, 0.5458], ["Ga", 0.3346, 0.1661, 0.545], ["Ga", 0.4996, 0.4996, 0.5463], ["Ga", 0.668, 0.8326, 0.5458], ["Ga", 0.4987, 0.0014, 0.5438], ["Ga", 0.6719, 0.3368, 0.5455], ["Ga", 0.831, 0.6677, 0.5431], ["Ga", 0.8322, 0.1622, 0.5452], ["N", 0.1651, 0.6661, 0.5324], ["N", 0.3313, 0.9997, 0.5318], ["N", 0.1714, 0.1717, 0.5325], ["N", 0.3349, 0.5024, 0.5332], ["N", 0.5013, 0.8339, 0.5329], ["N", 0.5023, 0.3338, 0.5334], ["N", 0.6625, 0.6657, 0.5323], ["N", 0.834, 0.9986, 0.5325], ["N", 0.6688, 0.1688, 0.5326], ["N", 0.8335, 0.5017, 0.5315], ["N", 0.9989, 0.8362, 0.5316], ["N", 0.0006, 0.3299, 0.5333], ["Ga", 0.1668, 0.6665, 0.4945], ["Ga", 0.3332, 0.0004, 0.4942], ["Ga", 0.1677, 0.1681, 0.4947], ["Ga", 0.3336, 0.5002, 0.4952], ["Ga", 0.5002, 0.8329, 0.4949], ["Ga", 0.5006, 0.3338, 0.4951], ["Ga", 0.6652, 0.6664, 0.4946], ["Ga", 0.8331, 0.9996, 0.4946], ["Ga", 0.6674, 0.1675, 0.4947], ["Ga", 0.8331, 0.4999, 0.4941], ["Ga", 0.9998, 0.8339, 0.494], ["Ga", 0.0006, 0.3324, 0.495], ["N", 0.0, 0.5, 0.482], ["N", 0.1667, 0.8333, 0.482], ["N", 0.0, 0.0, 0.482], ["N", 0.1667, 0.3333, 0.482], ["N", 0.3333, 0.6667, 0.482], ["N", 0.3333, 0.1667, 0.482], ["N", 0.5, 0.5, 0.482], ["N", 0.6667, 0.8333, 0.482], ["N", 0.5, 0.0, 0.482], ["N", 0.6667, 0.3333, 0.482], ["N", 0.8333, 0.6667, 0.482], ["N", 0.8333, 0.1667, 0.482], ["Ga", 0.0, 0.5, 0.444], ["Ga", 0.1667, 0.8333, 0.444], ["Ga", 0.0, 0.0, 0.444], ["Ga", 0.1667, 0.3333, 0.444], ["Ga", 0.3333, 0.6667, 0.444], ["Ga", 0.3333, 0.1667, 0.444], ["Ga", 0.5, 0.5, 0.444], ["Ga", 0.6667, 0.8333, 0.444], ["Ga", 0.5, 0.0, 0.444], ["Ga", 0.6667, 0.3333, 0.444], ["Ga", 0.8333, 0.6667, 0.444], ["Ga", 0.8333, 0.1667, 0.444], ["N", 0.1667, 0.6667, 0.4315], ["N", 0.3333, 1.0, 0.4315], ["N", 0.1667, 0.1667, 0.4315], ["N", 0.3333, 0.5, 0.4315], ["N", 0.5, 0.8333, 0.4315], ["N", 0.5, 0.3333, 0.4315], ["N", 0.6667, 0.6667, 0.4315], ["N", 0.8333, 1.0, 0.4315], ["N", 0.6667, 0.1667, 0.4315], ["N", 0.8333, 0.5, 0.4315], ["N", 0.0, 0.8333, 0.4315], ["N", 1.0, 0.3333, 0.4315], ["Ga", 0.1667, 0.6667, 0.3935], ["Ga", 0.3333, 1.0, 0.3935], ["Ga", 0.1667, 0.1667, 0.3935], ["Ga", 0.3333, 0.5, 0.3935], ["Ga", 0.5, 0.8333, 0.3935], ["Ga", 0.5, 0.3333, 0.3935], ["Ga", 0.6667, 0.6667, 0.3935], ["Ga", 0.8333, 1.0, 0.3935], ["Ga", 0.6667, 0.1667, 0.3935], ["Ga", 0.8333, 0.5, 0.3935], ["Ga", 0.0, 0.8333, 0.3935], ["Ga", 1.0, 0.3333, 0.3935], ["N", 0.0, 0.5, 0.3811], ["N", 0.1667, 0.8333, 0.3811], ["N", 0.0, 0.0, 0.3811], ["N", 0.1667, 0.3333, 0.3811], ["N", 0.3333, 0.6667, 0.3811], ["N", 0.3333, 0.1667, 0.3811], ["N", 0.5, 0.5, 0.3811], ["N", 0.6667, 0.8333, 0.3811], ["N", 0.5, 0.0, 0.3811], ["N", 0.6667, 0.3333, 0.3811], ["N", 0.8333, 0.6667, 0.3811], ["N", 0.8333, 0.1667, 0.3811], ["Ga", 0.0, 0.5, 0.3431], ["Ga", 0.1667, 0.8333, 0.3431], ["Ga", 0.0, 0.0, 0.3431], ["Ga", 0.1667, 0.3333, 0.3431], ["Ga", 0.3333, 0.6667, 0.3431], ["Ga", 0.3333, 0.1667, 0.3431], ["Ga", 0.5, 0.5, 0.3431], ["Ga", 0.6667, 0.8333, 0.3431], ["Ga", 0.5, 0.0, 0.3431], ["Ga", 0.6667, 0.3333, 0.3431], ["Ga", 0.8333, 0.6667, 0.3431], ["Ga", 0.8333, 0.1667, 0.3431], ["N", 0.1667, 0.6667, 0.3307], ["N", 0.3333, 1.0, 0.3307], ["N", 0.1667, 0.1667, 0.3307], ["N", 0.3333, 0.5, 0.3307], ["N", 0.5, 0.8333, 0.3307], ["N", 0.5, 0.3333, 0.3307], ["N", 0.6667, 0.6667, 0.3307], ["N", 0.8333, 1.0, 0.3307], ["N", 0.6667, 0.1667, 0.3307], ["N", 0.8333, 0.5, 0.3307], ["N", 0.0, 0.8333, 0.3307], ["N", 1.0, 0.3333, 0.3307], ["H", 0.3333, 1.0, 0.3109], ["H", 0.1667, 0.1667, 0.3109], ["H", 0.3333, 0.5, 0.3109], ["H", 0.5, 0.8333, 0.3109], ["H", 0.6667, 0.6667, 0.3109], ["H", 0.6667, 0.1667, 0.3109], ["H", 0.8333, 0.5, 0.3109], ["H", 0.0, 0.8333, 0.3109], ["H", 1.0, 0.3333, 0.3109], ["Ga", 0.9961, 0.4977, 0.9991], ["Ga", 0.1677, 0.8324, 0.9998], ["Ga", 0.9993, 0.9978, 0.9994], ["Ga", 0.165, 0.3282, 0.0007], ["Ga", 0.3323, 0.6654, 0.0004], ["Ga", 0.3376, 0.1658, 0.9991], ["Ga", 0.4994, 0.5007, 0.9986], ["Ga", 0.6654, 0.8355, 0.0016], ["Ga", 0.4983, 0.9978, 0.9998], ["Ga", 0.6649, 0.3359, 0.0009], ["Ga", 0.8347, 0.6683, 0.0006], ["Ga", 0.832, 0.1646, 0.9998], ["N", 0.1638, 0.6629, 0.0121], ["N", 0.3337, 0.9991, 0.0125], ["N", 0.1681, 0.1632, 0.0118], ["N", 0.3317, 0.4978, 0.0121], ["N", 0.4965, 0.8318, 0.0129], ["N", 0.4985, 0.3348, 0.0125], ["N", 0.6667, 0.6675, 0.0125], ["N", 0.8357, 0.0017, 0.0127], ["N", 0.666, 0.1667, 0.012], ["N", 0.8339, 0.501, 0.0124], ["N", 0.0019, 0.8342, 0.0125], ["N", 0.9984, 0.3317, 0.0122], ["Ga", 0.1661, 0.666, 0.0501], ["Ga", 0.3334, 0.0001, 0.0502], ["Ga", 0.1671, 0.1659, 0.05], ["Ga", 0.3336, 0.4998, 0.0501], ["Ga", 0.4992, 0.8333, 0.0507], ["Ga", 0.4994, 0.3337, 0.0502], ["Ga", 0.6664, 0.6663, 0.0503], ["Ga", 0.8343, 0.0007, 0.0505], ["Ga", 0.6665, 0.1664, 0.0501], ["Ga", 0.8339, 0.5004, 0.0504], ["Ga", 0.0005, 0.8338, 0.0503], ["Ga", 0.9997, 0.3333, 0.0502], ["N", 0.0, 0.5, 0.0629], ["N", 0.1667, 0.8333, 0.0629], ["N", 0.0, 0.0, 0.0629], ["N", 0.1667, 0.3333, 0.0629], ["N", 0.3333, 0.6667, 0.0629], ["N", 0.3333, 0.1667, 0.0629], ["N", 0.5, 0.5, 0.0629], ["N", 0.6667, 0.8333, 0.0629], ["N", 0.5, 0.0, 0.0629], ["N", 0.6667, 0.3333, 0.0629], ["N", 0.8333, 0.6667, 0.0629], ["N", 0.8333, 0.1667, 0.0629], ["Ga", 0.0, 0.5, 0.1009], ["Ga", 0.1667, 0.8333, 0.1009], ["Ga", 0.0, 0.0, 0.1009], ["Ga", 0.1667, 0.3333, 0.1009], ["Ga", 0.3333, 0.6667, 0.1009], ["Ga", 0.3333, 0.1667, 0.1009], ["Ga", 0.5, 0.5, 0.1009], ["Ga", 0.6667, 0.8333, 0.1009], ["Ga", 0.5, 0.0, 0.1009], ["Ga", 0.6667, 0.3333, 0.1009], ["Ga", 0.8333, 0.6667, 0.1009], ["Ga", 0.8333, 0.1667, 0.1009], ["N", 0.1667, 0.6667, 0.1133], ["N", 0.3333, 1.0, 0.1133], ["N", 0.1667, 0.1667, 0.1133], ["N", 0.3333, 0.5, 0.1133], ["N", 0.5, 0.8333, 0.1133], ["N", 0.5, 0.3333, 0.1133], ["N", 0.6667, 0.6667, 0.1133], ["N", 0.8333, 1.0, 0.1133], ["N", 0.6667, 0.1667, 0.1133], ["N", 0.8333, 0.5, 0.1133], ["N", 0.0, 0.8333, 0.1133], ["N", 1.0, 0.3333, 0.1133], ["Ga", 0.1667, 0.6667, 0.1513], ["Ga", 0.3333, 1.0, 0.1513], ["Ga", 0.1667, 0.1667, 0.1513], ["Ga", 0.3333, 0.5, 0.1513], ["Ga", 0.5, 0.8333, 0.1513], ["Ga", 0.5, 0.3333, 0.1513], ["Ga", 0.6667, 0.6667, 0.1513], ["Ga", 0.8333, 1.0, 0.1513], ["Ga", 0.6667, 0.1667, 0.1513], ["Ga", 0.8333, 0.5, 0.1513], ["Ga", 0.0, 0.8333, 0.1513], ["Ga", 1.0, 0.3333, 0.1513], ["N", 0.0, 0.5, 0.1637], ["N", 0.1667, 0.8333, 0.1637], ["N", 0.0, 0.0, 0.1637], ["N", 0.1667, 0.3333, 0.1637], ["N", 0.3333, 0.6667, 0.1637], ["N", 0.3333, 0.1667, 0.1637], ["N", 0.5, 0.5, 0.1637], ["N", 0.6667, 0.8333, 0.1637], ["N", 0.5, 0.0, 0.1637], ["N", 0.6667, 0.3333, 0.1637], ["N", 0.8333, 0.6667, 0.1637], ["N", 0.8333, 0.1667, 0.1637], ["Ga", 0.0, 0.5, 0.2017], ["Ga", 0.1667, 0.8333, 0.2017], ["Ga", 0.0, 0.0, 0.2017], ["Ga", 0.1667, 0.3333, 0.2017], ["Ga", 0.3333, 0.6667, 0.2017], ["Ga", 0.3333, 0.1667, 0.2017], ["Ga", 0.5, 0.5, 0.2017], ["Ga", 0.6667, 0.8333, 0.2017], ["Ga", 0.5, 0.0, 0.2017], ["Ga", 0.6667, 0.3333, 0.2017], ["Ga", 0.8333, 0.6667, 0.2017], ["Ga", 0.8333, 0.1667, 0.2017], ["N", 0.1667, 0.6667, 0.2142], ["N", 0.3333, 1.0, 0.2142], ["N", 0.1667, 0.1667, 0.2142], ["N", 0.3333, 0.5, 0.2142], ["N", 0.5, 0.8333, 0.2142], ["N", 0.5, 0.3333, 0.2142], ["N", 0.6667, 0.6667, 0.2142], ["N", 0.8333, 1.0, 0.2142], ["N", 0.6667, 0.1667, 0.2142], ["N", 0.8333, 0.5, 0.2142], ["N", 0.0, 0.8333, 0.2142], ["N", 1.0, 0.3333, 0.2142], ["H", 0.3333, 1.0, 0.234], ["H", 0.1667, 0.1667, 0.234], ["H", 0.3333, 0.5, 0.234], ["H", 0.5, 0.8333, 0.234], ["H", 0.6667, 0.6667, 0.234], ["H", 0.6667, 0.1667, 0.234], ["H", 0.8333, 0.5, 0.234], ["H", 0.0, 0.8333, 0.234], ["H", 1.0, 0.3333, 0.234], ["Zn", 0.2691, 0.307, 0.7069], ["Zn", 0.1912, 0.1836, 0.5981], ["O", 0.7212, 0.7363, 0.8695], ["O", 0.6928, 0.4787, 0.8249], ["O", 0.3131, 0.6696, 0.8326], ["O", 0.0459, 0.6069, 0.8077], ["Zn", 0.7802, 0.6606, 0.8963], ["O", 0.5063, 0.2622, 0.779], ["O", 0.8896, 0.1884, 0.7357], ["Mg", 0.7199, 0.6776, 0.8344], ["O", 0.0094, 0.6312, 0.8655], ["O", 0.1521, 0.3123, 0.9642], ["O", 0.1674, 0.6235, 0.7255], ["O", 0.1742, 0.8243, 0.9644], ["Zn", 0.62, 0.9694, 0.5948], ["O", 0.4841, 0.6549, 0.6252], ["Zn", 0.2129, 0.5331, 0.7505], ["Zn", 0.8388, 0.3083, 0.5961], ["O", 0.8457, 0.7506, 0.802], ["O", 0.7353, 0.1037, 0.6844], ["Zn", 0.8017, 0.727, 0.6518], ["Zn", 0.865, 0.5903, 0.7986], ["O", 0.7493, 0.4975, 0.9146], ["Zn", 0.5054, 0.2947, 0.7421], ["O", 0.9969, 0.9975, 0.9626], ["O", 0.6636, 0.8564, 0.9664], ["O", 0.2083, 0.4656, 0.6391], ["O", 0.4217, 0.7478, 0.6741], ["Zn", 0.4852, 0.073, 0.6404], ["Zn", 0.6945, 0.1224, 0.7363], ["Zn", 0.1629, 0.4861, 0.956], ["O", 0.6791, 0.8418, 0.5822], ["O", 0.4133, 0.4649, 0.787], ["Zn", 0.921, 0.1335, 0.7017], ["Zn", 0.7846, 0.0963, 0.7953], ["O", 0.3161, 0.8896, 0.6307], ["Zn", 0.9577, 0.9863, 0.9056], ["Zn", 0.1364, 0.6368, 0.8422], ["O", 0.3484, 0.1671, 0.9631], ["O", 0.3414, 0.1593, 0.5816], ["Zn", 0.4013, 0.553, 0.6571], ["Zn", 0.2288, 0.3112, 0.7719], ["Zn", 0.3737, 0.0297, 0.7075], ["Zn", 0.7062, 0.3985, 0.6422], ["O", 0.343, 0.7192, 0.774], ["O", 0.8785, 0.8602, 0.622], ["Zn", 0.5648, 0.9223, 0.6882], ["O", 0.3267, 0.6575, 0.9635], ["O", 0.6808, 0.7091, 0.9242], ["O", 0.0269, 0.6405, 0.6214], ["Zn", 0.8734, 0.0155, 0.6015], ["O", 0.4152, 0.41, 0.677], ["Zn", 0.5069, 0.7884, 0.8413], ["O", 0.9024, 0.9468, 0.7201], ["Zn", 0.7456, 0.3442, 0.8368], ["Zn", 0.7126, 0.0956, 0.8864], ["Zn", 0.669, 0.5224, 0.9466], ["O", 0.6697, 0.2817, 0.7283], ["Zn", 0.2086, 0.0362, 0.7463], ["O", 0.4657, 0.128, 0.6763], ["Zn", 0.4386, 0.7981, 0.6346], ["Zn", 0.253, 0.6736, 0.6932], ["O", 0.259, 0.8402, 0.9101], ["O", 0.3138, 0.6623, 0.5815], ["O", 0.723, 0.5679, 0.6276], ["Zn", 0.9432, 0.0683, 0.7516], ["Zn", 0.7887, 0.1409, 0.6472], ["O", 0.8132, 0.1377, 0.5817], ["O", 0.6062, 0.996, 0.6324], ["Mg", 0.9954, 0.8573, 0.7027], ["O", 0.1288, 0.8556, 0.7702], ["Zn", 0.0987, 0.7401, 0.7376], ["Zn", 0.9248, 0.573, 0.6877], ["O", 0.1813, 0.9103, 0.7164], ["O", 0.509, 0.5189, 0.9632], ["O", 0.7221, 0.2492, 0.8681], ["Zn", 0.1297, 0.7865, 0.6475], ["Zn", 0.1968, 0.7444, 0.7871], ["Zn", 0.3236, 0.9797, 0.5956], ["O", 0.0098, 0.843, 0.6655], ["Zn", 0.8106, 0.3265, 0.949], ["Zn", 0.5388, 0.4121, 0.8009], ["Zn", 0.8089, 0.8328, 0.9509], ["O", 0.123, 0.1096, 0.7691], ["Zn", 0.0254, 0.0024, 0.6457], ["Zn", 0.6723, 0.2536, 0.78], ["Zn", 0.3324, 0.5156, 0.6001], ["Zn", 0.6578, 0.2382, 0.6914], ["O", 0.4877, 0.0027, 0.5791], ["O", 0.6074, 0.7544, 0.7505], ["Mg", 0.6458, 0.8141, 0.8964], ["Zn", 0.3572, 0.5943, 0.8018], ["O", 0.2971, 0.4239, 0.7373], ["Zn", 0.3321, 0.8287, 0.9457], ["Zn", 0.6044, 0.5074, 0.6927], ["Zn", 0.0454, 0.4909, 0.6403], ["Mg", 0.3833, 0.2396, 0.6574], ["O", 0.5056, 0.9611, 0.7218], ["Zn", 0.8471, 0.5498, 0.5995], ["O", 0.2109, 0.161, 0.6358], ["O", 0.6631, 0.3476, 0.965], ["O", 0.0888, 0.1643, 0.9177], ["Zn", 0.4986, 0.8663, 0.7555], ["Zn", 0.5141, 0.3284, 0.5958], ["Zn", 0.1216, 0.2754, 0.65], ["O", 0.6268, 0.0532, 0.7726], ["Zn", 0.5116, 0.1696, 0.9494], ["O", 0.7904, 0.0095, 0.9084], ["Zn", 0.6509, 0.6679, 0.602], ["O", 0.8427, 0.6816, 0.9646], ["Zn", 0.9645, 0.1622, 0.9435], ["O", 0.8456, 0.3357, 0.6343], ["O", 0.501, 0.4929, 0.5828], ["Zn", 0.6971, 0.7913, 0.7854], ["O", 0.1916, 0.3418, 0.5827], ["O", 0.6922, 0.3549, 0.5818], ["O", 0.1445, 0.4244, 0.7825], ["O", 0.9428, 0.124, 0.6355], ["O", 0.0256, 0.0223, 0.5801], ["O", 0.8328, 0.4542, 0.7716], ["O", 0.9757, 0.8226, 0.9101], ["O", 0.1007, 0.2152, 0.6862], ["O", 0.3404, 0.1855, 0.723], ["Zn", 0.5122, 0.6829, 0.947], ["Mg", 0.6503, 0.9982, 0.9424], ["Zn", 0.7202, 0.7787, 0.7196], ["O", 0.5018, 0.8223, 0.9224], ["O", 0.9161, 0.6608, 0.7194], ["O", 0.6087, 0.4988, 0.7317], ["O", 0.8551, 0.983, 0.7855], ["Zn", 0.0206, 0.7919, 0.9452], ["O", 0.8251, 0.6813, 0.5784], ["Mg", 0.1943, 0.1695, 0.9481], ["O", 0.9886, 0.4758, 0.9624], ["O", 0.5815, 0.7197, 0.8162], ["O", 0.5619, 0.9052, 0.8707], ["Zn", 0.9878, 0.8378, 0.5944], ["Zn", 0.091, 0.7569, 0.8915], ["O", 0.7338, 0.4348, 0.68], ["Zn", 0.1497, 0.6578, 0.5932], ["O", 0.6588, 0.1815, 0.9227], ["O", 0.8199, 0.16, 0.963], ["Zn", 0.9754, 0.4191, 0.7897], ["Zn", 0.4117, 0.8588, 0.8931], ["O", 0.5183, 0.2587, 0.6304], ["Zn", 0.7133, 0.3408, 0.8975], ["Zn", 0.4863, 0.5474, 0.7504], ["Mg", 0.7812, 0.4871, 0.7373], ["O", 0.8086, 0.2661, 0.8092], ["O", 0.7042, 0.707, 0.6849], ["O", 0.4945, 0.9956, 0.9638], ["O", 0.1507, 0.8324, 0.5797], ["O", 0.9792, 0.4871, 0.5796], ["Zn", 0.0026, 0.9166, 0.787], ["O", 0.0928, 0.6205, 0.671]]}, "definitions": "The barrier for holes is the channel's valence edge less the insulator's, and that for electrons is the insulator's conduction edge less the channel's. By our own rule, the glass's valence edge passes over one filled level for every 20 anions, which in oxides usually puts it 0.2 to 0.7 eV under the highest, and with nitrogen can put it further. Its conduction edge passes over up to as many empty levels that are spread over fewer than ten atoms.", "run_times": ["r²SCAN and HSE06 on the channel's crystal (4 atoms): 11 s on 16 vCPUs (Intel Xeon).", "melt, quench and vibrations of the glass with PET-MAD, 6 runs (140 atoms): 2,231 to 3,985 s each on 4 vCPUs (AMD EPYC).", "r²SCAN relaxation of the glass in the DFT code, 6 runs (140 atoms): 378 to 1,699 s each on 16 vCPUs (Intel Xeon).", "levels of the glass in the DFT code, once with HSE06 and twice with dielectric-dependent PBE0, 6 runs (140 atoms): 658 to 1,449 s each on 16 vCPUs (Intel Xeon).", "melt and quench of the insulator on the channel with PET-MAD, 10 runs (323 atoms): 1,175 to 2,957 s each on 16 vCPUs (AMD EPYC, Intel Xeon).", "r²SCAN relaxation of the stack in the DFT code, 10 runs (413 atoms): 501 to 1,701 s each on 16 vCPUs (Intel Xeon)."]}